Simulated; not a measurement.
{"material": "amorphous Zn₀.₆Ti₀.₄O₁.₄ on 4H-SiC", "family": "amorphous insulators on GaN and silicon carbide", "design": {"channel": "4H-SiC", "host": "Zn", "guest": "Ti", "share": 0.4, "nitrogen": 0}, "what": "one cell of amorphous Zn₀.₆Ti₀.₄O₁.₄", "formula": "Ti20Zn30O70", "method": "Quenched from the melt with the learned potential PET-MAD, which also gave the vibrations, and relaxed with its cell in r²SCAN (our DFT code). The gap with vibrations is from one snapshot, so its difference from the gap at rest is noisy. A gap is at Γ. It passes over one filled level for every 20 anions, and up to as many empty ones that are spread over fewer than ten atoms. The optical permittivity is from r²SCAN in VASP.", "check_against_measurements": {"summary": "Barriers for holes were compared with 18 photoemission values from three groups, mostly of simple oxides on GaN. A change of insulator within one group's values was 0.63 eV off, against 1.03 eV for predicting no change, but among the metal oxides alone it was hardly better than predicting no change. Barriers for electrons failed the same check (1.6 eV off, no better than no change), and oxynitrides, the interface's own dipole and the other properties are unchecked.", "properties": {"barrier for holes": {"bar": "missed, with an error in a change of 0.63 eV, where 0.5 was allowed and predicting no change gives 1.03", "least_change_taken_as_resolved": "0.65 eV"}}, "failed": {"barrier for electrons": "an error in a change of 1.63 eV, against a bar of 0.50 and 1.60 for predicting no change"}}, "known_limit": "Against 12 measured cases on GaN and SiC, ten of this method's conduction edges were within about 0.8 eV, as often high as low. MgO's was about 3 eV too low, and that of an oxide of Al and Ti 1.5 eV too high. So a change in the barrier for electrons between insulators was no better than predicting none.", "caveats": ["By our own rule, a cell is partly crystallised if its cations' strongest Bragg peak is over half a perfect crystal's. Glassy ones have 0.15 to 0.4 of it, and some lie between.", "The hybrid's gaps of these glasses can miss those of real films by about 2 eV either way. Silica's is 9.9 eV against a measured 8.9 (Afanas'ev and Stesmans, 2000), and MgO's barriers on GaN are 2.3 eV for holes and 0.1 for electrons, against a measured 1.2 and 2.8 (Supardan and colleagues, 2019)."], "quench_ps": 15.0, "partly_crystallised": false, "density_g_cm3": 4.628, "optical_permittivity_zz": 4.556, "gap_ev": {"r2scan": 2.978, "hse06": 4.284, "dielectric_dependent_pbe0": 4.746, "dielectric_dependent_pbe0_with_vibrations": 4.526}, "cations": {"Ti": {"anions_around": 5.55, "median_bond_angstrom": 1.944}, "Zn": {"anions_around": 4.167, "median_bond_angstrom": 1.983}}, "largest_force_left_ev_angstrom": 0.059, "structure_from_learned_potential": {"lattice_angstrom": [[11.445, 0.0, 0.0], [0.0, 11.445, 0.0], [0.0, 0.0, 11.445]], "sites_fractional": [["O", 0.243, 0.3672, 0.3389], ["O", 0.5347, 0.0182, 0.5247], ["Zn", 0.3978, 0.8289, 0.3357], ["O", 0.5745, 0.5415, 0.6664], ["O", 0.0863, 0.2337, 0.1741], ["Zn", 0.6966, 0.658, 0.6942], ["Ti", 0.0714, 0.8839, 0.6522], ["O", 0.1144, 0.5481, 0.3436], ["O", 0.0761, 0.1817, 0.4762], ["Zn", 0.1314, 0.1396, 0.6363], ["O", 0.6015, 0.81, 0.0923], ["O", 0.944, 0.6363, 0.972], ["Zn", 0.909, 0.3104, 0.0358], ["O", 0.9904, 0.4114, 0.4938], ["Ti", 0.5405, 0.9775, 0.0535], ["O", 0.2334, 0.5628, 0.9347], ["Ti", 0.4591, 0.2664, 0.9837], ["O", 0.4404, 0.4928, 0.3726], ["O", 0.6982, 0.5657, 0.9838], ["Ti", 0.268, 0.9119, 0.103], ["Ti", 0.1798, 0.1694, 0.0652], ["Zn", 0.1621, 0.0103, 0.3232], ["Ti", 0.9669, 0.5929, 0.3711], ["Zn", 0.9028, 0.7809, 0.8991], ["Ti", 0.8826, 0.9786, 0.4301], ["O", 0.3729, 0.1455, 0.61], ["O", 0.1971, 0.8739, 0.8061], ["O", 0.2555, 0.5269, 0.535], ["Ti", 0.6846, 0.8649, 0.2336], ["O", 0.8326, 0.1086, 0.4992], ["Zn", 0.0057, 0.3587, 0.7372], ["O", 0.9619, 0.9034, 0.538], ["O", 0.2813, 0.5492, 0.1863], ["Zn", 0.1602, 0.3464, 0.4845], ["O", 0.5653, 0.7758, 0.345], ["Ti", 0.9367, 0.2583, 0.4816], ["Zn", 0.4017, 0.0731, 0.2684], ["O", 0.0018, 0.0456, 0.7252], ["O", 0.5001, 0.6912, 0.851], ["O", 0.5322, 0.1466, 0.0664], ["Zn", 0.4741, 0.7862, 0.713], ["Zn", 0.839, 0.1171, 0.6779], ["Zn", 0.9833, 0.6421, 0.668], ["Zn", 0.8476, 0.4811, 0.5696], ["O", 0.8232, 0.8811, 0.1555], ["Zn", 0.6177, 0.8706, 0.4975], ["O", 0.8296, 0.5613, 0.7195], ["O", 0.2007, 0.9832, 0.6022], ["O", 0.5444, 0.3928, 0.9281], ["O", 0.641, 0.5107, 0.2392], ["Zn", 0.4951, 0.5037, 0.8073], ["O", 0.4922, 0.5971, 0.0613], ["Zn", 0.6026, 0.4084, 0.5815], ["Ti", 0.3079, 0.988, 0.8361], ["Zn", 0.5797, 0.1687, 0.4382], ["O", 0.1673, 0.318, 0.6596], ["O", 0.4019, 0.9647, 0.9694], ["O", 0.8712, 0.5002, 0.2816], ["O", 0.7369, 0.3611, 0.1093], ["O", 0.252, 0.0803, 0.1819], ["Zn", 0.9299, 0.5863, 0.134], ["Ti", 0.2822, 0.5335, 0.35], ["O", 0.9424, 0.9431, 0.9429], ["Zn", 0.1174, 0.3999, 0.2231], ["O", 0.6249, 0.005, 0.2083], ["O", 0.8357, 0.1552, 0.0977], ["O", 0.2995, 0.6487, 0.7128], ["O", 0.7304, 0.7668, 0.8715], ["O", 0.0849, 0.5238, 0.7458], ["O", 0.1524, 0.8728, 0.201], ["Zn", 0.6764, 0.193, 0.157], ["O", 0.3094, 0.6953, 0.3864], ["O", 0.9543, 0.7062, 0.2583], ["O", 0.6584, 0.9838, 0.9522], ["Zn", 0.8112, 0.0034, 0.0315], ["Ti", 0.538, 0.1246, 0.6864], ["O", 0.5879, 0.2465, 0.5985], ["O", 0.312, 0.973, 0.3978], ["Ti", 0.7455, 0.3924, 0.3087], ["O", 0.4285, 0.9624, 0.7313], ["O", 0.4097, 0.9188, 0.1882], ["O", 0.9347, 0.3909, 0.8873], ["O", 0.6545, 0.2572, 0.3123], ["Zn", 0.3205, 0.2496, 0.7423], ["Ti", 0.2378, 0.4952, 0.6943], ["Ti", 0.3596, 0.9961, 0.5551], ["O", 0.4332, 0.1957, 0.3628], ["Zn", 0.2303, 0.7176, 0.8571], ["Ti", 0.6097, 0.6996, 0.9687], ["Ti", 0.6079, 0.4548, 0.0853], ["Ti", 0.2793, 0.7008, 0.5503], ["O", 0.0215, 0.4441, 0.096], ["O", 0.6373, 0.8077, 0.6525], ["O", 0.4717, 0.1872, 0.8246], ["Zn", 0.8314, 0.5254, 0.8858], ["Ti", 0.3319, 0.6105, 0.0546], ["O", 0.891, 0.2744, 0.6459], ["O", 0.0405, 0.1746, 0.955], ["Zn", 0.985, 0.8573, 0.2015], ["O", 0.2205, 0.1158, 0.8005], ["O", 0.2977, 0.2587, 0.0048], ["O", 0.989, 0.0106, 0.3071], ["O", 0.988, 0.7886, 0.7511], ["O", 0.7537, 0.8934, 0.3888], ["Ti", 0.0547, 0.0392, 0.8835], ["Zn", 0.4281, 0.3406, 0.2906], ["O", 0.3915, 0.8167, 0.5649], ["O", 0.2901, 0.7645, 0.033], ["O", 0.4808, 0.3577, 0.1299], ["Zn", 0.0669, 0.5081, 0.9412], ["O", 0.7249, 0.429, 0.465], ["O", 0.6871, 0.062, 0.7229], ["Zn", 0.9429, 0.16, 0.2283], ["Zn", 0.5461, 0.6118, 0.3288], ["Zn", 0.6848, 0.9099, 0.7915], ["O", 0.3548, 0.4146, 0.7631], ["O", 0.137, 0.756, 0.5708], ["O", 0.9127, 0.6373, 0.5131], ["O", 0.1828, 0.0067, 0.9904], ["O", 0.8805, 0.2769, 0.3317]]}, "structure_after_r2scan": {"lattice_angstrom": [[10.971, 0.087, -0.074], [0.087, 11.507, 0.022], [-0.074, 0.022, 11.48]], "sites_fractional": [["O", 0.2261, 0.374, 0.3557], ["O", 0.5265, 0.0225, 0.5259], ["Zn", 0.3927, 0.813, 0.332], ["O", 0.6039, 0.5134, 0.6345], ["O", 0.1268, 0.1658, 0.225], ["Zn", 0.67, 0.6594, 0.7139], ["Ti", 0.0742, 0.8805, 0.6396], ["O", 0.159, 0.5857, 0.4206], ["O", 0.992, 0.1586, 0.4888], ["Zn", 0.103, 0.1376, 0.6256], ["O", 0.6011, 0.824, 0.0888], ["O", 0.9716, 0.6276, 0.9913], ["Zn", 0.9227, 0.2975, 0.0358], ["O", 0.0028, 0.4152, 0.4611], ["Ti", 0.5455, 0.9834, 0.0387], ["O", 0.2514, 0.5497, 0.9356], ["Ti", 0.4567, 0.2726, 0.9711], ["O", 0.4595, 0.4612, 0.3758], ["O", 0.7106, 0.5766, 0.9854], ["Ti", 0.2648, 0.8901, 0.0932], ["Ti", 0.2014, 0.1452, 0.0766], ["Zn", 0.1618, 0.0164, 0.3209], ["Ti", 0.9824, 0.5823, 0.4], ["Zn", 0.928, 0.7736, 0.9119], ["Ti", 0.8758, 0.0199, 0.4596], ["O", 0.3509, 0.1398, 0.6036], ["O", 0.1697, 0.9286, 0.7784], ["O", 0.2932, 0.5206, 0.5903], ["Ti", 0.6748, 0.8747, 0.2418], ["O", 0.7697, 0.1474, 0.4936], ["Zn", 0.0078, 0.3569, 0.7408], ["O", 0.9236, 0.9333, 0.5836], ["O", 0.2761, 0.5539, 0.1848], ["Zn", 0.175, 0.4019, 0.5197], ["O", 0.5802, 0.7757, 0.344], ["Ti", 0.8988, 0.2898, 0.4725], ["Zn", 0.424, 0.074, 0.2794], ["O", 0.9676, 0.1159, 0.7489], ["O", 0.5334, 0.7008, 0.8316], ["O", 0.5385, 0.1567, 0.0472], ["Zn", 0.4538, 0.793, 0.7104], ["Zn", 0.8093, 0.1646, 0.6804], ["Zn", 0.9729, 0.6304, 0.6761], ["Zn", 0.7836, 0.4801, 0.5983], ["O", 0.8207, 0.8818, 0.1667], ["Zn", 0.6276, 0.8778, 0.5025], ["O", 0.82, 0.5722, 0.7413], ["O", 0.1713, 0.992, 0.5608], ["O", 0.5745, 0.3773, 0.9143], ["O", 0.6368, 0.515, 0.2245], ["Zn", 0.5402, 0.4144, 0.7526], ["O", 0.4904, 0.607, 0.043], ["Zn", 0.5564, 0.4045, 0.5087], ["Ti", 0.3167, 0.0234, 0.836], ["Zn", 0.6089, 0.163, 0.4264], ["O", 0.1424, 0.2998, 0.6455], ["O", 0.4154, 0.9372, 0.9541], ["O", 0.8783, 0.5107, 0.2876], ["O", 0.7502, 0.3701, 0.0994], ["O", 0.3292, 0.0421, 0.1451], ["Zn", 0.9599, 0.5799, 0.1512], ["Ti", 0.2919, 0.5176, 0.3372], ["O", 0.9592, 0.9405, 0.9332], ["Zn", 0.0824, 0.3375, 0.2634], ["O", 0.5835, 0.005, 0.2126], ["O", 0.8416, 0.1435, 0.0956], ["O", 0.2936, 0.6867, 0.7281], ["O", 0.7513, 0.7843, 0.8848], ["O", 0.098, 0.5176, 0.7395], ["O", 0.1362, 0.9035, 0.1868], ["Zn", 0.6838, 0.2012, 0.1322], ["O", 0.3679, 0.661, 0.4007], ["O", 0.9925, 0.6926, 0.2799], ["O", 0.6703, 0.9942, 0.945], ["Zn", 0.8271, 0.9885, 0.0291], ["Ti", 0.5194, 0.1277, 0.6748], ["O", 0.5548, 0.2734, 0.6265], ["O", 0.3239, 0.965, 0.3778], ["Ti", 0.7561, 0.4005, 0.2777], ["O", 0.4112, 0.9609, 0.7183], ["O", 0.3623, 0.7799, 0.1676], ["O", 0.9582, 0.39, 0.8967], ["O", 0.6544, 0.2638, 0.2832], ["Zn", 0.2975, 0.26, 0.7228], ["Ti", 0.261, 0.5294, 0.7607], ["Ti", 0.3508, 0.989, 0.5459], ["O", 0.4466, 0.2018, 0.3728], ["Zn", 0.1796, 0.7652, 0.8356], ["Ti", 0.6224, 0.7136, 0.9635], ["Ti", 0.6109, 0.4658, 0.0635], ["Ti", 0.2715, 0.6777, 0.5407], ["O", 0.0355, 0.4149, 0.1208], ["O", 0.6354, 0.8136, 0.6536], ["O", 0.4405, 0.1609, 0.8261], ["Zn", 0.8537, 0.5277, 0.8997], ["Ti", 0.3292, 0.6375, 0.0601], ["O", 0.8632, 0.3227, 0.6388], ["O", 0.0512, 0.1705, 0.992], ["Zn", 0.9791, 0.8485, 0.2368], ["O", 0.2027, 0.1381, 0.8021], ["O", 0.2933, 0.2551, 0.0143], ["O", 0.9787, 0.9978, 0.3323], ["O", 0.0163, 0.768, 0.7597], ["O", 0.7488, 0.9321, 0.3907], ["Ti", 0.0549, 0.0581, 0.8755], ["Zn", 0.4762, 0.325, 0.2684], ["O", 0.3701, 0.8163, 0.5552], ["O", 0.2339, 0.7655, 0.9907], ["O", 0.4778, 0.37, 0.1079], ["Zn", 0.0961, 0.4831, 0.9751], ["O", 0.7362, 0.3988, 0.4453], ["O", 0.6736, 0.0711, 0.7187], ["Zn", 0.9452, 0.1327, 0.2293], ["Zn", 0.5444, 0.6104, 0.331], ["Zn", 0.6944, 0.916, 0.7845], ["O", 0.3642, 0.3999, 0.7848], ["O", 0.1247, 0.759, 0.5532], ["O", 0.8935, 0.6194, 0.5228], ["O", 0.2018, 0.0101, 0.9757], ["O", 0.8987, 0.2821, 0.3025]]}, "run_times": ["r²SCAN and HSE06 on the channel's crystal in our DFT code (8 atoms): 8 s on 16 vCPUs (Intel Xeon).", "melt, quench and vibrations of the glass with PET-MAD, 6 runs (120 atoms): 2,623 to 2,769 s each on 4 vCPUs (AMD EPYC).", "r²SCAN relaxation of the glass in our DFT code, 6 runs (120 atoms): 228 to 1,535 s each on 16 vCPUs (AMD EPYC, Intel Xeon).", "levels of the glass in our DFT code, once with HSE06 and twice with dielectric-dependent PBE0, 6 runs (120 atoms): 412 to 1,030 s each on 16 vCPUs (AMD EPYC, Intel Xeon).", "melt and quench of the insulator on the channel with PET-MAD, 10 runs (288 atoms): 1,038 to 1,662 s each on 16 vCPUs (AMD EPYC).", "r²SCAN relaxation of the stack in our DFT code, 10 runs (384 atoms): 211 to 889 s each on 16 vCPUs (AMD EPYC, Intel Xeon)."]}